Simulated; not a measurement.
{"formula": "La3Pd2Zn2Ge4", "space_group": "Immm", "property": "electric field gradients and quadrupole couplings", "method": {"name": "r²SCAN", "program": "our DFT code", "known_error": "In our tests on 74 crystals, 83 quadrupole couplings of various elements lay typically 10% from the measured ones, and within 25% four times in five, though small ones can be far off."}, "notes": ["The gradients are for atoms at rest. Vzz is the tensor's principal value of largest size. A coupling is the size of eQVzz/h, for the isotope's tabulated quadrupole moment Q (Stone, IAEA, INDC(NDS)-0833, 2021). A site's number counts its element's sites in the structure's order.", "The gradient at Pd is what is left of large parts that cancel. In our repeats of gradients over 0.3 × 10²¹ V/m² that passed our other checks, our DFT code's and VASP's sizes differed by over a quarter at 3 of 36 sites of Pd and 12 of 55 of Pt."], "caution": "Some of these results are doubtful; see the notes after them.", "structure": {"cell": {"a": 4.193, "b": 4.352, "c": 25.848}, "sites": [["La", "2a", 0, 0, 0], ["La", "4j", 0.5, 0, 0.3538], ["Pd", "4j", 0.5, 0, 0.0957], ["Zn", "4i", 0, 0, 0.2501], ["Ge", "4i", 0, 0, 0.4514], ["Ge", "4j", 0.5, 0, 0.1924]], "relaxed_in": "r²SCAN", "starting_structure": "a calculated one from the Open Quantum Materials Database"}, "values": {"sites": {"La1": {"Vzz_1e21_V_per_m2": -2.7, "asymmetry": 0.5, "Vzz_axis": "along a", "isotope": "139La", "quadrupole_coupling_size_MHz": 13.4, "highest_NQR_line_MHz": 2.8}, "La2": {"Vzz_1e21_V_per_m2": -4.82, "asymmetry": 0.81, "Vzz_axis": "along a", "isotope": "139La", "quadrupole_coupling_size_MHz": 24.0, "highest_NQR_line_MHz": 4.79}, "Pd": {"Vzz_1e21_V_per_m2": 16.5, "asymmetry": 0.09, "isotope": "105Pd", "quadrupole_coupling_size_MHz": 263, "highest_NQR_line_MHz": 78.9}, "Zn": {"Vzz_1e21_V_per_m2": -2.84, "asymmetry": 0.46, "isotope": "67Zn", "quadrupole_coupling_size_MHz": 8.38, "highest_NQR_line_MHz": 2.42}, "Ge1": {"Vzz_1e21_V_per_m2": 6.09, "asymmetry": 0.66, "isotope": "73Ge", "quadrupole_coupling_size_MHz": 28.9, "highest_NQR_line_MHz": 4.64}, "Ge2": {"Vzz_1e21_V_per_m2": 1.72, "asymmetry": 0.46, "isotope": "73Ge", "quadrupole_coupling_size_MHz": 8.18, "highest_NQR_line_MHz": 1.34}}}, "ground_state": {"method": "r²SCAN", "program": "our DFT code", "energy_above_hull_meV_per_atom": 5, "magnetic_order": "none"}, "notes_on_the_results": {"notes": ["At Pd, Zn, Ge1 and Ge2, a coarser mesh of k-points may change the gradient by up to a quarter, or by 0.04 × 10²¹ V/m² where it is small.", "Where the asymmetry is near 1, Vzz's sign and axis say little."]}, "run_times": {"this_property": ["Our DFT code, r²SCAN single point with electric field gradients (11 atoms, 880 k-points): 28 s on 16 vCPUs (AMD EPYC).", "Our DFT code, r²SCAN single point with electric field gradients (11 atoms, 400 k-points): 51 s on 4 vCPUs (AMD EPYC).", "Together these used 11 vCPU-minutes."]}}